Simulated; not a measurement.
{"formula": "Pd8BiP2", "space_group": "C2/m", "property": "relaxed structure and formation energy", "method": {"name": "r²SCAN", "program": "dft", "known_error": "On compounds other than oxides and halides in our tests, it missed measured formation enthalpies by 0.06 eV per atom and volumes by 1.6% on average. Its competing phases and elements may have used any of our builds. Put on one zero, their energies agreed within 0.13 meV per atom in nine of ten, but about one magnetic run in fifty ended in another state."}, "notes": ["A learned potential took the relaxation's first steps, and DFT finished it. No distortion of lower symmetry was looked for, except any that an order of spins or orbitals brings, so the crystal may be unstable against one.", "The values with spin–orbit coupling rest on a further run, with no atom moved. All the others leave it out. In our tests on four compounds of Pb, formation energies lay 0.12 eV per atom below measured enthalpies on average without the coupling, and 0.03 below with it.", "The hull is built from a list of measured and predicted phases of these elements, in the same method. Most of those were relaxed by a learned potential and then loosely by DFT, which in a few left the potential's cell as it was.", "In our tests the cohesive energies of 22 transition metals missed by 0.4 eV per atom on average, and a compound carries its elements' errors in proportion.", "Without spin–orbit coupling, which lowers free atoms of Tl, Pb, Bi and Po, the cohesive energy is too high.", "The states at the Fermi level are averaged over about 0.1 eV.", "A label such as Pd1 counts that element's sites, in the structure's order.", "Our list of phases has no other structure of this formula, so none was compared."], "values": {"formation_energy_eV_per_atom": -0.429, "energy_above_hull_meV_per_atom": 18, "cohesive_energy_eV_per_atom": 4.23, "band_gap_eV": 0.0, "states_at_fermi_level_per_eV_per_atom": 0.38, "unenhanced_sommerfeld_coefficient_mJ_per_K2_per_mol_of_atoms": 0.9, "density_g_per_cm3": 10.72, "volume_Å3_per_atom": 15.81, "magnetic_order": "none", "formation_energy_with_spin_orbit_eV_per_atom": -0.408, "band_gap_with_spin_orbit_eV": 0.0, "states_at_fermi_level_with_spin_orbit_per_eV_per_atom": 0.38, "dimensions_of_bonding": 3, "is_polar": false, "nearest_neighbours_Å": {"Pd–P": 2.34, "Pd–Bi": 2.77}, "neighbours": {"Pd1": "2 P at 2.34 Å (143° apart), 1 Bi at 2.77 Å and 8 Pd at 2.79 to 3.00 Å", "Pd2": "2 P at 2.38 Å (108° apart), 8 Pd at 2.69 to 3.09 Å and 1 Bi at 2.80 Å", "Pd3": "2 P at 2.43 and 2.49 Å (110° apart), 8 Pd at 2.79 to 3.09 Å and 2 Bi at 2.97 and 3.06 Å", "Bi": "12 Pd at 2.77 to 3.06 Å [cuboctahedron]", "P": "8 Pd at 2.34 to 2.49 Å [PPd₈ square antiprism]"}, "lowest_mixture_of_other_formulas": [{"formula": "Pd21Bi2P6", "space_group": "Fm-3m", "share_of_atoms": 0.879, "formation_energy_eV_per_atom": -0.475, "structure_is_from": "Alexandria"}, {"formula": "Pd3Bi", "space_group": "Pmma", "share_of_atoms": 0.121, "formation_energy_eV_per_atom": -0.239, "structure_is_from": "the Materials Project"}], "energy_above_that_mixture_meV_per_atom": 18}, "structure": {"cell": {"a": 7.406, "b": 10.892, "c": 4.443, "beta": 104.02}, "sites": [["Pd", "4g", 0, 0.254, 0], ["Pd", "4i", 0.3888, 0, 0.198], ["Pd", "8j", 0.1967, 0.1349, 0.5944], ["Bi", "2a", 0, 0, 0], ["P", "4h", 0, 0.3226, 0.5]], "relaxed_in": "r²SCAN", "before_relaxation": {"source": "a calculated one from the Alexandria database", "space_group": "C2/m", "cell": {"a": 7.444, "b": 10.957, "c": 4.501, "beta": 104}, "sites": [["Pd", "4g", 0, 0.2547, 0], ["Pd", "4i", 0.3901, 0, 0.1996], ["Pd", "8j", 0.197, 0.1344, 0.5943], ["Bi", "2a", 0, 0, 0], ["P", "4h", 0, 0.3215, 0.5]]}}, "notes_on_the_results": {"notes": ["The formation energy is relative to fcc Pd (ferromagnetic in r²SCAN, unlike the real metal; the moments lower that metal by about 10 meV per Pd atom), rhombohedral Bi and black P (measured enthalpies usually start from red P or else from white P, which lies higher).", "No lower state came from starting with parallel spins."]}, "run_times": {"relaxation_and_ground_state": ["The learned potential PET-MAD, first guess at the structure, which DFT may not use (11 atoms): 17 s on 4 vCPUs (AMD EPYC).", "r²SCAN single point, 2 runs (11 atoms): 10 s (200 k-points, light settings) and 15 s (54 k-points, spin-polarised) on 4 vCPUs (AMD EPYC).", "r²SCAN single point, 3 runs (11 atoms): from 9 s (200 k-points, spin-polarised, light settings) to 14 s (588 k-points) on 16 vCPUs (AMD EPYC), summing to 33 s.", "r²SCAN relaxation, 2 runs (11 atoms, 5 steps): 10 s (224 k-points) and 22 s (588 k-points) on 16 vCPUs (AMD EPYC).", "r²SCAN single point with band energies (11 atoms, 288 k-points, bands at 382 k-points): 24 s on 16 vCPUs (AMD EPYC).", "r²SCAN single point with density of states (11 atoms, 135 k-points, 1,080-point k-mesh for the density of states): 11 s on 16 vCPUs (AMD EPYC).", "r²SCAN+SOC single point with density of states (11 atoms, 135 k-points, 1,080-point k-mesh for the density of states): 65 s on 16 vCPUs (AMD EPYC).", "Together these used 47 vCPU-minutes."]}}